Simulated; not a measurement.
{"formula": "Rb2WO4", "space_group": "C2/m", "property": "point defect", "of": {"defect": "Sr on Rb's site", "site": ["Rb", "4i", 0.3444, 0, 0.2553]}, "method": {"name": "HSE06 supercell at one k-point, with the atoms held where r²SCAN left them after a search in PBEsol, and corrected for its size", "program": "VASP 6.6.1, with our DFT code for the band gap and the permittivities, our DFT code for the search for higher spins, and pydefect 0.10.1 for the correction"}, "notes": ["VASP then ran HSE06 on four of the defect's structures and on the perfect cell, with the atoms held. Those are the states that were stable in r²SCAN or might become so, and the hybrid hasn't tested any other charge. The valence-band top is the perfect cell's highest level, moved by r²SCAN's step from its k-point to the true top, and the gap of 6.2 eV is HSE06's by our DFT code. These values leave out spin–orbit coupling, which hardly changes the ground state's gap.", "Only the nearest neighbours are listed, so longer bonds may be left out.", "The remaining notes are on the crystal's structure and ground state.", "In a wide-gap oxide of Ti, V, Nb, Ta, Mo or W, the gap in r²SCAN is typically 0 to 15% below the measured edge of absorption, by our tests."], "caution": "Some of these results are doubtful; see the notes after them.", "structure": {"cell": {"a": 12.874, "b": 6.27, "c": 7.874, "beta": 115.82}, "sites": [["Rb", "4i", 0.0104, 0, 0.2368], ["Rb", "4i", 0.3444, 0, 0.2553], ["W", "4i", 0.3257, 0, 0.7774], ["O", "4i", 0.1746, 0, 0.6258], ["O", "4i", 0.4097, 0, 0.6472], ["O", "8j", 0.1421, 0.2681, 0.0782]], "relaxed_in": "r²SCAN", "starting_structure": "a measured one from the Crystallography Open Database"}, "values": {"host_band_gap_eV": 6.17, "stable_charges": [1, 0, -1], "transition_levels": [{"charges": "+1/0", "above_valence_band_eV": 5.34, "below_conduction_band_eV": 0.83}, {"charges": "0/-1", "above_valence_band_eV": 6.17, "below_conduction_band_eV": 0.01}]}, "ground_state": {"method": "r²SCAN", "program": "our DFT code", "energy_above_hull_meV_per_atom": 0, "magnetic_order": "none"}, "notes_on_the_results": {"notes": ["Charges from +1 to −3 were calculated, in a supercell of 56 atoms whose images lie 10.1 Å apart. There, at one mean-value k-point, away from Γ, VASP relaxed 23 defect structures with PBEsol, and then, with r²SCAN, the best at each charge that the defect held. A relaxation stops, often at its first step in the second functional, once it is predicted to gain under 4 meV more in the first or 8 meV in the second, and that gain is counted. One that runs out of steps may have up to 50 meV left. The size correction (after Kumagai and Oba) uses a static permittivity of 5.0 to 8.0 by axis. Of two sites it is on the one that is lowest at a charge of +1, by 0.05 eV in PBEsol. Its other charges were started only there, and on another site its levels may differ.", "As the Fermi level rises through the gap, the defect's charge goes from +1 to 0, then −1. (+1/0) lies 5.34 eV above the valence-band top and 0.83 eV below the conduction-band bottom. (0/−1) lies 6.17 eV above the valence-band top and 0.01 eV below the conduction-band bottom.", "At a charge of +1, it has 7 O at 2.51 to 2.96 Å, where Rb had 8 O at 2.82 to 3.31 Å (of which 1 O is now 3.69 Å away). At a charge of 0, with one unpaired electron and 77% of the atoms' spin on one W, it has 7 O at 2.45 to 3.14 Å, where Rb had 8 O at 2.82 to 3.31 Å (of which 1 O is now 3.90 Å away), and lies 0.4 Å off the site. At a charge of −1, it has 7 O at 2.36 to 3.17 Å, where Rb had 8 O at 2.82 to 3.31 Å (of which 1 O is now 3.92 Å away), and lies 0.4 Å off the site.", "Where a closed shell's last filled and first empty orbitals lay close in energy and were at least partly localised, our DFT code relaxed it in r²SCAN both without spin and as a triplet. For the charge of −1, where they lay 0.83 eV apart, the triplet lies 0.16 eV higher than the closed shell. Our DFT code then ran HSE06 on both spins, each held at its own structure in r²SCAN. In HSE06 the triplet at −1 is 0.16 eV higher than the closed shell. No state with opposed spins and no net moment was sought.", "Where this defect's charge is −1 or −2, an atom has left its site, or a carrier lies some way off, so the defect has no clear centre. The size correction's point charge is then put at whichever of several places, among the defect's parts, makes the correction largest. One point charge describes so extended a defect only roughly, so those energies and their levels are less sure.", "The level (0/−1) lies so near the conduction-band bottom that the charge −1 may not be stable. In the study in r²SCAN, the last electron at a charge of −1 is bound hardly more deeply, if at all, than one that traps itself in the perfect crystal, which gains 0.80 eV with its self-interaction avoided. So it may belong or pass to the host, and that charge may not be stable. In such a compound of W, HSE06's gap may be too wide as well as too narrow, and the levels' depths err with it."], "on_the_method": {"known_error": "Twenty donors' levels were 0.13 eV from measured ones on average, but the eight deeper than 0.1 eV were 0.3 off and the worst 1.2."}}, "run_times": {"this_property": ["Our DFT code, r²SCAN single point (14 atoms, 36 k-points): 11 s on 4 vCPUs (Intel Xeon Platinum 8259CL).", "Our DFT code, HSE06 single point with band energies (14 atoms, 3×3×3 k-mesh, bands at 3 k-points): 88 s on 16 vCPUs (Intel Xeon).", "Our DFT code, r²SCAN single point with band energies (14 atoms, 75 k-points, bands at 4 k-points): 16 s on 4 vCPUs (Intel Xeon 6975P-C).", "Our DFT code, r²SCAN DFPT Γ-point phonons, permittivity and Born charges with their ground state (14 atoms, 36 k-points, further k-points of its own for the field's response): 51 s on 4 vCPUs (Intel Xeon 6975P-C).", "pydefect, finite-size charge corrections, 28 runs: 1 to 4 s each on 4 vCPUs, summing to 62 s.", "Our DFT code, r²SCAN relaxation of a supercell's atoms, to compare its spins, 2 runs (56 atoms, 1 k-point): 48 s (3 steps) and 19 min (spin-polarised, 11 steps) on 4 vCPUs (Intel Xeon).", "Our DFT code, HSE06 single point of a supercell, to compare its spins, 2 runs (56 atoms, 1 k-point): 2.3 min and 16 min (spin-polarised) on 4 vCPUs (Intel Xeon).", "Its runs, timed or not, include those on the perfect crystal, and the semilocal search for the defect's structures."]}}